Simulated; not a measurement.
{"formula": "Mg4Pd5Sn", "space_group": "P4/mmm", "property": "relaxed structure and formation energy", "method": {"name": "r²SCAN", "program": "dft", "known_error": "On alloys and other crystals with few anions or none in our tests, it missed measured formation enthalpies by 0.05 eV per atom and volumes by 1.5% on average. Its competing phases and elements may have used any of our builds. Put on one zero, their energies agreed within 0.13 meV per atom in nine of ten, but about one magnetic run in fifty ended in another state."}, "notes": ["A learned potential took the relaxation's first steps, and DFT finished it. No distortion of lower symmetry was looked for, except any that an order of spins or orbitals brings, so the crystal may be unstable against one.", "The values with spin–orbit coupling rest on a further run, with no atom moved. All the others leave it out.", "The hull is built from a list of measured and predicted phases of these elements, in the same method. Most of those were relaxed by a learned potential and then loosely by DFT, which in a few left the potential's cell as it was.", "In our tests the cohesive energies of 22 transition metals missed by 0.4 eV per atom on average, and a compound carries its elements' errors in proportion.", "The states at the Fermi level are averaged over about 0.1 eV.", "A label such as Mg1 counts that element's sites, in the structure's order.", "The formation energy is relative to hcp Mg, fcc Pd (ferromagnetic in r²SCAN, unlike the real metal; the moments lower that metal by about 10 meV per Pd atom) and grey Sn.", "Our list of phases has no other structure of this formula, so none was compared.", "r²SCAN puts grey tin, the reference for Sn, about 0.1 eV per atom too far below white tin, the metal (against the real difference in Mehl et al., arXiv:2010.07168). So a metal's formation energy can be about 0.1 eV too high for each Sn atom, as our fit to measured intermetallics also finds, with a wide scatter. That changes its energy above the hull only where elemental Sn is a competing phase."], "values": {"formation_energy_eV_per_atom": -0.648, "energy_above_hull_meV_per_atom": 55, "cohesive_energy_eV_per_atom": 3.71, "band_gap_eV": 0.0, "states_at_fermi_level_per_eV_per_atom": 0.36, "unenhanced_sommerfeld_coefficient_mJ_per_K2_per_mol_of_atoms": 0.85, "density_g_per_cm3": 7.65, "volume_Å3_per_atom": 16.23, "magnetic_order": "none", "formation_energy_with_spin_orbit_eV_per_atom": -0.643, "band_gap_with_spin_orbit_eV": 0.0, "states_at_fermi_level_with_spin_orbit_per_eV_per_atom": 0.36, "dimensions_of_bonding": 3, "is_polar": false, "nearest_neighbours_Å": {"Mg–Pd": 2.74, "Pd–Sn": 2.82}, "neighbours": {"Mg1": "8 Pd at 2.74 Å and 6 Mg (2 at 3.08 and 4 at 3.21 Å)", "Mg2": "8 Pd (4 at 2.75 and 4 at 2.77 Å), 5 Mg (1 at 3.08 and 4 at 3.21 Å) and 1 Sn at 3.26 Å", "Pd1": "8 Mg at 2.74 Å and 6 Pd (2 at 3.07 and 4 at 3.21 Å)", "Pd2": "8 Mg (4 at 2.74 and 4 at 2.75 Å) and 6 Pd (1 at 3.07, 1 at 3.14 and 4 at 3.21 Å)", "Pd3": "4 Mg at 2.77 Å, 4 Sn at 2.82 Å and 5 Pd (1 at 3.14 and 4 at 3.21 Å)", "Sn": "8 Pd at 2.82 Å, 4 Sn at 3.21 Å and 2 Mg at 3.26 Å"}, "lowest_mixture_of_other_formulas": [{"formula": "Mg2Pd3Sn", "space_group": "P-3m1", "share_of_atoms": 0.6, "formation_energy_eV_per_atom": -0.695, "structure_is_from": "Alexandria"}, {"formula": "MgPd", "space_group": "Pm-3m", "share_of_atoms": 0.4, "formation_energy_eV_per_atom": -0.717, "structure_is_from": "the Materials Project"}], "energy_above_that_mixture_meV_per_atom": 55}, "structure": {"cell": {"a": 3.21, "c": 15.758}, "sites": [["Mg", "2g", 0, 0, 0.0978], ["Mg", "2g", 0, 0, 0.2932], ["Pd", "1c", 0.5, 0.5, 0], ["Pd", "2h", 0.5, 0.5, 0.1948], ["Pd", "2h", 0.5, 0.5, 0.394], ["Sn", "1b", 0, 0, 0.5]], "relaxed_in": "r²SCAN", "before_relaxation": {"source": "a calculated one from the Alexandria database", "space_group": "P4/mmm", "cell": {"a": 3.249, "c": 15.811}, "sites": [["Mg", "2g", 0, 0, 0.0974], ["Mg", "2g", 0, 0, 0.2926], ["Pd", "1c", 0.5, 0.5, 0], ["Pd", "2h", 0.5, 0.5, 0.1945], ["Pd", "2h", 0.5, 0.5, 0.3919], ["Sn", "1b", 0, 0, 0.5]]}}, "notes_on_the_results": {"notes": ["No lower state came from starting with parallel spins."]}, "run_times": {"relaxation_and_ground_state": ["The learned potential PET-MAD, first guess at the structure, which DFT may not use (10 atoms): 11 s on 4 vCPUs (AMD EPYC).", "r²SCAN single point, 5 runs (10 atoms): from 11 s (256 k-points, light settings) to 20 s (512 k-points) on 4 vCPUs (AMD EPYC), summing to 81 s.", "r²SCAN relaxation, 2 runs (10 atoms): 11 s (256 k-points, 6 steps) and 12 s (512 k-points, 5 steps) on 16 vCPUs (AMD EPYC).", "r²SCAN single point with band energies (10 atoms, 288 k-points, bands at 145 k-points): 10 s on 16 vCPUs (AMD EPYC).", "r²SCAN single point with density of states (10 atoms, 162 k-points, 1,296-point k-mesh for the density of states): 20 s on 4 vCPUs (AMD EPYC).", "r²SCAN+SOC single point with density of states (10 atoms, 162 k-points, 1,296-point k-mesh for the density of states): 24 s on 16 vCPUs (AMD EPYC).", "Together these used 23 vCPU-minutes."]}}